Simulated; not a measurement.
{"formula": "BaYAgO3", "space_group": "P2_1/m", "property": "surface energy and band edges", "of": {"face": "(1 0 0)", "termination": "Ba, with O at 1.72 Å beneath it as cut"}, "method": {"name": "r²SCAN on a slab, with HSE06 for the band edges that are marked so", "program": "dft", "known_error": "In our tests on ten faces, ionisation energies were on average 0.4 eV off in HSE06 and 0.8 in r²SCAN, and up to 1.1 and 1.7 too low (MgO), and seven faces' affinities 0.3 and 0.4 eV off on average, and up to 0.9 and 1.2; the surface energy is untested."}, "notes": ["The cut isn't flat, but goes round some atoms.", "The cut breaks 18.0 Ba–O (2.56 to 2.85 Å) bonds per nm², for the two new faces together.", "The slab is bare and stoichiometric. A learned potential (PET-OMat) chose its cut and starting positions, from which r²SCAN relaxed it, with its middle held. A reconstruction may have been missed.", "The remaining notes are on the crystal's structure and ground state.", "r²SCAN puts Cu's and Ag's filled d levels too high, so such a compound's gap is typically 0.8 to 1.5 eV too narrow, and can close."], "structure": {"cell": {"a": 6.893, "b": 3.608, "c": 9.23, "beta": 104.18}, "sites": [["Ag", "2e", 0.1848, 0.25, 0.0023], ["Ba", "2e", 0.4601, 0.25, 0.6918], ["Y", "2e", 0.0376, 0.25, 0.3439], ["O", "2e", 0.131, 0.25, 0.7741], ["O", "2e", 0.2825, 0.25, 0.2306], ["O", "2e", 0.8083, 0.25, 0.4976]], "relaxed_in": "r²SCAN", "starting_structure": "a calculated one from the Alexandria database", "slab": {"atoms": 36, "thickness_A": 20.0, "surface_cell": {"a": 3.61, "b": 9.23, "gamma": 90.0}}}, "values": {"surface_energy_J_per_m2": 0.9, "ionisation_energy_eV": 1.97, "electron_affinity_eV": -0.71, "ionisation_energy_hse06_eV": 2.35, "electron_affinity_hse06_eV": -1.13, "tensile_surface_stress_averaged_over_directions_N_per_m": 0.1, "outer_atoms_move_out_from_slab_middle_A": {"Ba": -0.48}}, "ground_state": {"method": "r²SCAN", "program": "dft", "energy_above_hull_meV_per_atom": 62, "magnetic_order": "none"}, "notes_on_the_results": {"notes": ["Relaxing forms new Ba–O bonds of 2.32 Å in place of severed ones.", "The slab's lowest empty level lies 1.4 eV below the crystal's conduction band. It isn't counted as a state of the face, since it is bound by under 0.7 eV, if at all, and so probably spreads into the vacuum."]}, "run_times": {"this_property": ["The learned potential PET-OMat, first guess at the structure, which DFT may not use (12 atoms): 11 s on 4 vCPUs (AMD EPYC).", "The learned potential PET-OMat, screening and relaxations of candidate slabs, 3 runs (at most 128 atoms): from 37 s (1 face) to 4.8 min (13 faces) on 16 vCPUs, summing to 6.2 min.", "r²SCAN relaxation in a fixed cell, 6 runs (cell with vacuum): from 18 s (24 atoms, 10 k-points, 6 steps) to 42 s (72 atoms, 6 k-points, 7 steps) on 16 vCPUs, summing to 2.9 min.", "r²SCAN single point, 5 runs (cell with vacuum): from 12 s (36 atoms, 12 k-points) to 72 s (72 atoms, 9 k-points) on 16 vCPUs, summing to 2.5 min.", "r²SCAN single point, 7 runs: from 8 s (12 atoms, 48 k-points) to 21 s (24 atoms, 12 k-points, cell with vacuum) on 4 vCPUs (AMD EPYC), summing to 1.8 min.", "r²SCAN single point with band energies, 3 runs (cell with vacuum): from 26 s (36 atoms, 12 k-points, bands at 21 k-points) to 1.9 min (72 atoms, 9 k-points, bands at 17 k-points) on 16 vCPUs, summing to 3.2 min.", "r²SCAN single point with band energies, 2 runs (12 atoms, bands at 1 k-point): 6 s (30 k-points) and 7 s (50 k-points) on 4 vCPUs (AMD EPYC).", "HSE06 single point with band energies (12 atoms, 50 k-points, bands at 4 k-points): 14 s on 16 vCPUs (AMD EPYC).", "HSE06 single point, 3 runs (cell with vacuum): from 50 s (48 atoms, 4 k-points) to 85 s (24 atoms, 8 k-points) on 16 vCPUs, summing to 3.7 min.", "Together these used 5.2 vCPU-hours.", "These runs were for 3 cuts of its faces together."]}}